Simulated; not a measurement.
{"formula": "Zn8TeSe7", "space_group": "F-43m", "property": "vacancy", "of": {"defect": "Zn vacancy", "site": ["Zn", "16e", 0.1299, 0.1299, 0.1299], "charge": 0}, "method": {"name": "r²SCAN supercell, relaxed in a fixed cell", "program": "dft", "known_error": "In 25 pure metals the vacancy's energy was 0.3 eV from the measured one on average and up to 1.1 eV off, and five vacancies other than O's in compounds with a gap were 0.2 to 1.1 eV too low; no alloy or metallic compound was checked, and of magnetic compounds only two oxides, whose O vacancies were 0.3 and 0.9 eV too high."}, "notes": ["It is in a supercell of 64 atoms that repeats every 11.4 Å.", "In the compound the chemical potential of Zn is at most its element's, and wherever it is lower, the vacancy costs less by as much.", "A hybrid might put the form with bonded anions lowest, since a functional without exact exchange favours holes that are spread out. HSE with 34.5% exact exchange and spin–orbit coupling puts the Te–Te pair of CdTe's Cd vacancy 0.52 eV under the tetrahedral form (Kavanagh et al., arXiv:2103.00984).", "This functional tends to spread holes that may really be localised, with a distortion and a deep level, and no starting structure was made to localise a single one.", "Only the neutral defect was calculated, though in a crystal with a gap a charged one may cost less.", "An element's sites are numbered in the order in which the structure lists them.", "The values leave out spin–orbit coupling.", "The remaining notes are on the crystal's structure and ground state.", "The gap in r²SCAN is typically 20 to 30% too narrow, by our tests.", "With spin–orbit coupling a gap in r²SCAN is usually too narrow, so it needn't be nearer the real one than the gap without."], "caution": "Some of these results are doubtful; see the notes after them.", "structure": {"cell": {"a": 11.449}, "sites": [["Zn", "16e", 0.1299, 0.1299, 0.1299], ["Zn", "16e", 0.6247, 0.6247, 0.6247], ["Te", "4a", 0, 0, 0], ["Se", "4b", 0.5, 0.5, 0.5], ["Se", "24g", 0.5005, 0.25, 0.25]], "relaxed_in": "r²SCAN", "starting_structure": "an ordered model of a disordered alloy, made by putting other elements into a structure from the Materials Project or the Crystallography Open Database and relaxing it with the learned potential PET-OMat"}, "values": {"formation_energy_with_its_atom_put_in_its_element_eV": 3.15, "the_same_with_no_atom_moved_eV": 3.45, "element_as": "hcp Zn (space group P6_3/mmc)", "change_of_net_moment_muB": null}, "ground_state": {"method": "r²SCAN", "program": "dft", "energy_above_hull_meV_per_atom": 13, "magnetic_order": "none"}, "notes_on_the_results": {"notes": ["Of the sites that DFT relaxed, the cheapest is Zn1. The energy with no atom moved is rough, since it adds the gain by relaxing as found on the relaxation's coarser k-points.", "Relaxing moves the nearest atoms: 3 Se by 0.10 Å inwards; 1 Te by 0.33 Å inwards.", "It has a moment of 1.08 μB. This cell's electrons don't divide between the spins in whole numbers, as a lone defect's would, so its moment is unsure. The crystal's gap in r²SCAN is 1.60 eV, and the vacancy leaves 2.0 holes in the valence band or near it. Electrons or holes crowd the band of so small a cell, and an estimate of that, 0.03 eV, has been taken off the energy.", "The final run's finer k-points raised the vacancy's energy by 0.10 eV, which is included. A learned potential (PET-OMat) gave DFT its first guesses, and found no other low minimum by pushing the atoms around this vacancy. From the undistorted crystal, DFT reached the same energy. Four further starting structures for DFT had a new bond between two of the vacancy's anions. Those gave no clearly lower form. Also relaxed: Zn1 from a starting structure with bonded anions, 0.29 eV higher (its largest move is Te's 0.78 Å and its shortest new contact is Se–Te at 2.67 Å); Zn2 from its first guess, 0.29 eV higher (its largest move is Se's 0.10 Å); Zn1 from a starting structure with bonded anions, 0.78 eV higher (its largest move is Se's 0.82 Å and its shortest new contact is Se–Se at 2.43 Å); Zn2 from a starting structure with bonded anions, 0.91 eV higher; Zn2 from a starting structure with bonded anions, 1.07 eV higher."]}, "run_times": {"this_property": ["The learned potential PET-OMat, relaxations of a supercell with a vacancy (63 atoms, 2 defect positions): 43 s on 16 vCPUs (AMD EPYC).", "r²SCAN relaxation in a fixed cell, 10 runs (4 k-points): from 18 s (64 atoms, 4 steps) to 48 s (63 atoms, 7 steps) on 16 vCPUs (AMD EPYC), summing to 5.1 min.", "r²SCAN single point, 16 runs (63 atoms, spin-polarised): from 21 s (4 k-points) to 1.8 min (3×3×3 k-mesh) on 16 vCPUs (AMD EPYC), summing to 9.4 min.", "r²SCAN single point, 2 runs: 26 s (16 atoms, 108 k-points) and 26 s (63 atoms, 4 k-points) on 4 vCPUs (AMD EPYC).", "Together these used 4.1 vCPU-hours.", "Its runs, timed or not, include those on the perfect crystal, but not any shared ones behind its element's energy."]}}